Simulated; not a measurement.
{"formula": "Na4Zn2SnGe", "space_group": "Amm2", "property": "Mössbauer parameters", "of": {"nucleus": "119Sn"}, "method": {"name": "r²SCAN", "program": "dft", "known_error": "In our tests its isomer shifts missed 27 measured ones by 0.12 mm/s on average, and its splittings were typically a quarter off, and too large for tin(II)."}, "notes": ["The parameters are for atoms at rest. Velocities are for the γ ray of 23.87 keV. The splitting has the sign of eQVzz, for the excited level's tabulated quadrupole moment Q of −132 mb (Stone, IAEA, INDC(NDS)-0833, 2021).", "The isomer shift is against CaSnO₃ or SnO₂, from the density at the nucleus by a straight line that is fitted to the measured shifts of 27 sites. How well it ranks similar crystals hasn't been tested.", "Spin–orbit coupling is left out, which can move the gradients at and beside Sn. In our tests it moved some heavy elements' by next to nothing, and Bi's in Bi₂Se₃ by over half."], "values": {"sites": {"Sn": {"isomer_shift_mm_per_s": 1.98, "quadrupole_splitting_mm_per_s": -0.26, "Vzz_1e21_V_per_m2": 3.08, "asymmetry": 0.05, "Vzz_axis": "along c"}}}, "structure": {"cell": {"a": 5.533, "b": 9.372, "c": 7.626}, "sites": [["Na", "4d", 0, 0.1715, 0], ["Na", "4e", 0.5, 0.1792, 0.2872], ["Zn", "4c", 0.2555, 0, 0.6606], ["Sn", "2a", 0, 0, 0.3765], ["Ge", "2b", 0.5, 0, 0.9217]], "relaxed_in": "r²SCAN", "starting_structure": "a calculated one from the Open Quantum Materials Database"}, "ground_state": {"method": "r²SCAN", "program": "dft", "energy_above_hull_meV_per_atom": 16, "magnetic_order": "none"}, "notes_on_the_results": {"notes": ["By Löwdin's projections, Sn's valence shell holds 1.67 s and 4.02 p electrons, of which the p orbital along the axis of Vzz holds 1.27 electrons, and the two across it 1.38 each on average. These counts move charge from anions to cations, so they compare only between sites with like neighbours, and to about 0.03 electron. In our tests an imbalance of under 0.2 electron followed the gradient poorly. In a few test crystals an s electron was worth about +3.6 mm/s of shift, and a p electron −0.4."]}, "run_times": {"this_property": ["r²SCAN single point with electric field gradients, 2 runs (8 atoms): 24 s (972 k-points) and 52 s (2,156 k-points) on 16 vCPUs (Intel Xeon).", "r²SCAN single point (8 atoms, 448 k-points): 62 s on 4 vCPUs (AMD EPYC).", "Together these used 24 vCPU-minutes."]}}